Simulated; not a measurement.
{"formula": "FrSc5S8", "space_group": "C2/m", "property": "relaxed structure and formation energy", "method": {"name": "r²SCAN", "program": "dft", "known_error": "On compounds other than oxides and halides in our tests, it missed measured formation enthalpies by 0.06 eV per atom and volumes by 1.6% on average."}, "notes": ["A learned potential took the relaxation's first steps, and DFT finished it. No distortion of lower symmetry was looked for, except any that an order of spins or orbitals brings, so the crystal may be unstable against one.", "The values with spin–orbit coupling rest on a further run, with no atom moved. All the others leave it out.", "The hull is built from a list of measured and predicted phases of these elements, in the same method. Most of those were relaxed by a learned potential and then loosely by DFT, which in a few left the potential's cell as it was.", "A label such as Sc1 counts that element's sites, in the structure's order.", "Our list of phases has no other structure of this formula, so none was compared.", "Nearly all the compounds of Fr from which the hull is built are copies of like elements' compounds, so a missing competing phase is likelier than usual.", "Francium has no stable isotope, so this crystal is radioactive.", "The gap in r²SCAN is typically 20 to 30% too narrow, by our tests."], "values": {"formation_energy_eV_per_atom": -2.161, "energy_above_hull_meV_per_atom": 0, "band_gap_eV": 1.86, "gap_is_direct": false, "least_direct_gap_eV": 2.05, "density_g_per_cm3": 3.58, "volume_Å3_per_atom": 23.34, "magnetic_order": "none", "formation_energy_with_spin_orbit_eV_per_atom": -2.162, "band_gap_with_spin_orbit_eV": 1.86, "least_direct_gap_with_spin_orbit_eV": 2.05, "dimensions_of_bonding": 3, "is_polar": false, "nearest_neighbours_Å": {"Sc–S": 2.49, "Fr–S": 3.63}, "neighbours": {"Fr": "10 S (4 at 3.63, 4 at 3.79 and 2 at 3.93 Å) and 2 Fr at 3.75 Å", "Sc1, Sc2 and Sc3": "6 S at 2.49 to 2.73 Å [ScS₆ octahedron, angles 82 to 100°]", "S1": "4 Sc (1 at 2.57, 2 at 2.59 and 1 at 2.64 Å) and 1 Fr at 3.93 Å", "S2": "5 Sc (1 at 2.59 and 4 at 2.73 Å)", "S3 and S4": "3 Sc at 2.49 to 2.58 Å and 2 Fr at 3.63 to 3.79 Å"}, "shortest_distances_of_other_pairs_Å": {"Sc–Sc": 3.4}, "lowest_mixture_of_other_formulas": [{"formula": "FrSc3S5", "space_group": "Pnma", "share_of_atoms": 0.643, "formation_energy_eV_per_atom": -2.131, "structure_is_by_analogy": true}, {"formula": "Sc2S3", "space_group": "Fddd", "share_of_atoms": 0.357, "formation_energy_eV_per_atom": -2.197, "structure_is_from": "the Materials Project"}], "energy_above_that_mixture_meV_per_atom": -7}, "structure": {"cell": {"a": 19.185, "b": 3.752, "c": 9.375, "beta": 104.47}, "sites": [["Fr", "2a", 0, 0, 0], ["Sc", "2d", 0, 0.5, 0.5], ["Sc", "4i", 0.1577, 0, 0.4672], ["Sc", "4i", 0.2051, 0, 0.8414], ["S", "4i", 0.0779, 0, 0.6502], ["S", "4i", 0.2653, 0, 0.3462], ["S", "4i", 0.3297, 0, 0.0123], ["S", "4i", 0.4139, 0, 0.6723]], "relaxed_in": "r²SCAN", "before_relaxation": {"source": "a guess, made by putting other elements into another crystal's structure, with its cell estimated from like compounds, by learned potentials and a fit to DFT's volumes", "space_group": "C2/m", "cell": {"a": 19.267, "b": 3.765, "c": 9.418, "beta": 104.62}, "sites": [["Fr", "2a", 0, 0, 0], ["Sc", "2d", 0, 0.5, 0.5], ["Sc", "4i", 0.1571, 0, 0.4668], ["Sc", "4i", 0.205, 0, 0.8415], ["S", "4i", 0.078, 0, 0.6491], ["S", "4i", 0.2653, 0, 0.3468], ["S", "4i", 0.3302, 0, 0.0124], ["S", "4i", 0.4147, 0, 0.6745]]}}, "notes_on_the_results": {"notes": ["Through its 6 S, Sc1 shares edges with 6 Sc, and corners with 4 Sc (Sc–S–Sc 133°). Through its 6 S, Sc2 shares a face with 1 Sc, edges with 6 Sc, and corners with 4 Sc (Sc–S–Sc 127 to 136°). Through its 6 S, Sc3 shares a face with 1 Sc, edges with 4 Sc, and corners with 6 Sc (Sc–S–Sc 127 to 136°). That count leaves out Fr.", "The formation energy is relative to bcc Fr (a calculated form, as the solid has never been made), hcp Sc (ferromagnetic in r²SCAN, unlike the real metal; the moments lower that metal by about 40 meV per Sc atom) and orthorhombic S₈.", "The relaxed crystal is itself among the listed phases, one built by analogy with a form of CsSc₅S₈.", "No moments survive from a start with parallel spins.", "The band gap is indirect, from the zone-boundary point k = (0, 0, 0.5) to the zone-boundary point k = (0.5, 0.5, −0.5). The least direct gap lies at a point near k = (0.08, 0, 0.31). Here k is in the reciprocal axes of the conventional cell."]}, "run_times": {"relaxation_and_ground_state": ["The learned potential PET-MAD, first guess at the structure, which DFT may not use (14 atoms): 11 s on 4 vCPUs (AMD EPYC).", "r²SCAN single point, 2 runs (14 atoms): 20 s (24 k-points) and 23 s (36 k-points, spin-polarised) on 4 vCPUs.", "r²SCAN single point (14 atoms, 144 k-points): 16 s on 16 vCPUs (Intel Xeon).", "r²SCAN relaxation (14 atoms, 36 k-points, 5 steps): 26 s on 16 vCPUs (Intel Xeon).", "r²SCAN single point with band energies (14 atoms, 36 k-points, bands at 61 k-points): 7 s on 16 vCPUs (AMD EPYC).", "r²SCAN single point with band energies, 2 runs (14 atoms, 36 k-points): 10 s (bands at 11 k-points) and 19 s (bands at 12 k-points) on 4 vCPUs.", "r²SCAN+SOC single point with band energies (14 atoms, 24 k-points, bands at 10 k-points): 28 s on 16 vCPUs (AMD EPYC).", "Together these used 26 vCPU-minutes."]}}